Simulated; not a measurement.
{"fragment": "CHCCHCC", "formula": "C5H2", "face": "Ir(100)", "about": "Part of a network of reactions for the thermal atomic layer deposition of Ir on itself. The slab was cut from the crystal at rev-vdW-DF2's lattice (a = 3.859 Å), and is 7.7 Å thick, with its lowest 60% of atoms held. In rev-vdW-DF2 its surface energy is 22% above that of the lowest face that was tried, (111). In rev-vdW-DF2's tests of this slab with Cl, CO and an adatom, a finer k-mesh than the energies' moved an energy of adsorption by up to 0.009 eV (0.5%), a wider cell (where the site was the same) by 0.02 eV (0.9%), and more held layers by 0.06 eV (3.3%), where the percentages are of those energies' mean size. This face is as it was cut. A real clean Ir(100) takes on a denser, nearly hexagonal top layer, which many adsorbates undo, and which wasn't calculated.", "method": "Plane-wave PAW DFT. rev-vdW-DF2 made the structures and vibrations, from starts that learned potentials proposed, and r²SCAN+rVV10, optB88-vdW and RPBE are single points on those structures. optB88-vdW is close kin to rev-vdW-DF2, so their agreement shows little, and RPBE has no dispersion, so it binds large fragments too weakly. A star marks what is adsorbed. Each fragment is alone in its cell on a clean face, where a film that grows is crowded and rough. Energies are electronic, with no zero-point energy unless they say so. The slab is Ir80, with its lowest 48 atoms held, in a cell of 1.19 nm² by 25 Å, with a dipole correction. Its k-mesh is 2×2 shifted for structures and 3×3 shifted for energies, which are extrapolated from a Gaussian smearing of 0.2 eV. Each energy had a search for lower electronic states. rev-vdW-DF2's also tested for a magnet, and the other methods have spin only where it found one. Free molecules and solids were relaxed in rev-vdW-DF2 too, in cells and meshes of their own, and each method has one cutoff for them and the slab. Atoms count as bonded within 1.22 times the sum of their covalent radii plus 0.1 Å, and hollows of different stacking aren't told apart. Wavenumbers are with the slab held still, so by the reduced mass the stretch of a bond to one of its atoms is too low, by up to about half where that atom is much the lighter.", "search": "The learned potential PET-MAD relaxed 112 starts, which were made by docking it at random sites. It then tried 96 changes to the lowest. Another learned potential relaxed 144 more starts. DFT relaxed 3 of the proposed structures.", "known_errors": ["Against 9 binding energies of H, O and small molecules on Ru, Rh and Ir, derived from measurements, the mean absolute error was 0.33 eV (29% of the mean size) in rev-vdW-DF2, 0.49 (43%) in r²SCAN+rVV10, 0.33 (29%) in optB88-vdW and 0.29 (25%) in RPBE. In rev-vdW-DF2, all of them were too strong. RPBE's error is mostly that of NH₃ and two alkanes, which it binds too weakly or not at all. In rev-vdW-DF2, 7 differences between them of over 0.2 eV (0.61 on average) were 25% off, and 100% had the right sign. So rev-vdW-DF2 missed our pass mark (0.2 eV and 25%, with differences under 50% off and 85% right in sign). Trends between faces are barely tested. No measured case had a halogen, a precursor or a large ligand, or was on Mo or a compound.", "A random 75 early fragments were searched again, about three times as hard and from another seed. In rev-vdW-DF2 that found a state over 0.1 eV lower (3% of a mean formation energy) in 6 of them, by at most 0.8 eV. The larger ones among them had had about 50 to 65 starts on PET-MAD, where later ones have 112."], "first_starts_that_became_something_else_on_PET-MAD": {"CHCCCCH*": 3, "CCCHCC* + H*": 3, "CHCCHC* + C*": 1, "cyclo[C(C)CHCCH]*": 1, "others": 1}, "formation_energy_eV": {"reaction": "5 CH4(g) → CHCCHCC* + 9 H2(g)", "rev-vdW-DF2": 5.05, "r²SCAN+rVV10": 5.46, "optB88-vdW": 5.26, "RPBE": 6.76, "range": "1.71 eV, 30% of their mean size (0.41 eV without RPBE)", "signs": "agree"}, "in_rev-vdW-DF2": {"bonded": "C to 2 Ir (×4); C to 1 Ir", "bonds_to_the_slab_Å": {"C1–Ir(s)": [1.97, 2.04], "C2–Ir(s)": [2.05, 2.15], "C3–Ir(s)": [2.17], "C5–Ir(s)": [2.05, 2.13], "C6–Ir(s)": [2.07, 2.18]}, "own_bonds_Å": {"C1–C2": 1.44, "C2–C3": 1.46, "C3–H4": 1.1, "C3–C5": 1.43, "C5–C6": 1.42, "C6–H7": 1.1}, "bader_charge_e": -0.82, "bader_charges_e": {"C1": -0.3, "C2": -0.23, "C3": -0.01, "H4": 0.09, "C5": -0.25, "C6": -0.2, "H7": 0.09}, "work_function_eV": {"clean": 5.81, "with_it": 5.23}, "d_band_centre_of_the_bonded_atoms_when_clean_eV": -2.02, "largest_move_of_a_slab_atom_Å": 0.22, "wavenumbers_cm-1": "236 268 311 374 428 439 461 495 524 601 642 783 854 956 985 1067 1190 1253 1412 3008 3037", "poses_and_their_eV_above_it_on_the_structures_mesh": [["C to 2 Ir (×4); C to 1 Ir", 0.0], ["C to 2 Ir (×4); C to 1 Ir", 0.07], ["C to 2 Ir (×4); C to 1 Ir", 0.11]], "structure_Å": "C1 0.00 0.00 1.22; C2 0.06 -1.40 1.53; C3 1.18 -2.08 2.19; H4 1.74 -1.55 2.96; C5 1.76 -3.24 1.58; C6 2.82 -4.18 1.66; H7 2.96 -4.78 2.57; Ir(s) -1.32 0.96 0.11; Ir(s) 1.42 0.94 0.10; Ir(s) -1.33 -1.84 0.10; Ir(s) 1.63 -1.72 0.09; Ir(s) 1.35 -4.63 0.13; Ir(s) 4.16 -4.49 0.11"}, "run_times": ["a search for a fragment's poses with the learned potential PET-MAD (87 atoms): 879 s on 16 vCPUs (Intel Xeon).", "relaxations with a learned potential, and not DFT (87 atoms): 31 s on one shared H100.", "rev-vdW-DF2 relaxation of a slab, 4 runs (80 to 87 atoms): 58 to 237 s each on 16 vCPUs (AMD EPYC, Intel Xeon).", "rev-vdW-DF2 single point on a slab, with a search for lower electronic states, 3 runs (80 to 87 atoms): 29 to 873 s each on 16 vCPUs (AMD EPYC, Intel Xeon).", "r²SCAN+rVV10 single point on a slab, with a search for lower electronic states, 2 runs (80 to 87 atoms): 193 to 482 s each on 16 vCPUs (AMD EPYC, Intel Xeon).", "optB88-vdW single point on a slab, with a search for lower electronic states, 2 runs (80 to 87 atoms): 49 to 86 s each on 16 vCPUs (AMD EPYC, Intel Xeon).", "RPBE single point on a slab, with a search for lower electronic states, 2 runs (80 to 87 atoms): 52 to 56 s each on 16 vCPUs (AMD EPYC).", "rev-vdW-DF2 force constants of an adsorbate by finite differences in the DFT code, 2 runs (87 atoms): 714 to 1,152 s each on 16 vCPUs (Intel Xeon)."]}